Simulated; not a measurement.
{"formula": "Co3InSnS2", "space_group": "R-3m", "property": "relaxed structure and formation energy", "method": {"name": "r²SCAN", "program": "dft", "known_error": "On compounds other than oxides and halides in our tests, it missed measured formation enthalpies by 0.06 eV per atom and volumes by 1.6% on average. Its competing phases and elements may have used any of our builds. Put on one zero, their energies agreed within 0.13 meV per atom in nine of ten, but about one magnetic run in fifty ended in another state."}, "notes": ["A learned potential took the relaxation's first steps, and DFT finished it. No distortion of lower symmetry was looked for, except any that an order of spins or orbitals brings, so the crystal may be unstable against one.", "The values with spin–orbit coupling rest on a further run, with no atom moved. All the others leave it out.", "The hull is built from a list of measured and predicted phases of these elements, in the same method. Most of those were relaxed by a learned potential and then loosely by DFT, which in a few left the potential's cell as it was.", "In our tests the cohesive energies of 22 transition metals missed by 0.4 eV per atom on average, and a compound carries its elements' errors in proportion.", "The states at the Fermi level are averaged over about 0.1 eV.", "A crystal with this formula and space group has been made, but this one began from another, predicted structure, and needn't have the same arrangement of atoms.", "r²SCAN puts the magnetic metals Cr, Fe and Co too low in energy beside many of their compounds, so this crystal's energy above the hull may be too high."], "values": {"formation_energy_eV_per_atom": -0.301, "energy_above_hull_meV_per_atom": 62, "cohesive_energy_eV_per_atom": 3.98, "band_gap_eV": 0.0, "states_at_fermi_level_per_eV_per_atom": 0.14, "unenhanced_sommerfeld_coefficient_mJ_per_K2_per_mol_of_atoms": 0.32, "density_g_per_cm3": 7.3, "volume_Å3_per_atom": 15.42, "magnetic_order": "none", "formation_energy_with_spin_orbit_eV_per_atom": -0.3, "band_gap_with_spin_orbit_eV": 0.0, "states_at_fermi_level_with_spin_orbit_per_eV_per_atom": 0.13, "dimensions_of_bonding": 3, "is_polar": false, "nearest_neighbours_Å": {"Co–S": 2.13, "Co–In": 2.67, "Co–Sn": 2.68}, "neighbours": {"Co": "2 S at 2.13 Å (180° apart), 4 Co at 2.67 Å, 2 In at 2.67 Å and 2 Sn at 2.68 Å", "In": "6 Co at 2.67 Å and 2 S at 2.91 Å [6 more S at 3.41 Å]", "Sn": "6 Co at 2.68 Å and 6 S at 3.16 Å [2 more S at 3.66 Å]", "S": "3 Co at 2.13 Å, 1 In at 2.91 Å and 3 Sn at 3.16 Å"}, "shortest_distances_of_other_pairs_Å": {"In–Sn": 3.78}, "lowest_mixture_of_other_formulas": [{"formula": "In4SnS4", "space_group": "Pa-3", "share_of_atoms": 0.321, "formation_energy_eV_per_atom": -0.658, "structure_is_from": "the Materials Project"}, {"formula": "Co", "share_of_atoms": 0.321}, {"formula": "Co2Sn3S3", "space_group": "R-3", "share_of_atoms": 0.286, "formation_energy_eV_per_atom": -0.401, "structure_is_from": "Alexandria"}, {"formula": "CoS", "space_group": "F-43m", "share_of_atoms": 0.071, "formation_energy_eV_per_atom": -0.51, "structure_is_from": "our own calculations"}], "energy_above_that_mixture_meV_per_atom": 62}, "structure": {"cell": {"a": 5.336, "c": 13.134}, "sites": [["Co", "9d", 0.5, 0, 0.5], ["In", "3b", 0, 0, 0.5], ["Sn", "3a", 0, 0, 0], ["S", "6c", 0, 0, 0.2787]], "relaxed_in": "r²SCAN", "before_relaxation": {"source": "a calculated one from the Open Quantum Materials Database", "space_group": "R-3m", "cell": {"a": 5.369, "c": 13.268}, "sites": [["Co", "9d", 0.5, 0, 0.5], ["In", "3b", 0, 0, 0.5], ["Sn", "3a", 0, 0, 0], ["S", "6c", 0, 0, 0.2787]]}}, "notes_on_the_results": {"notes": ["Through its 6 S, Sn shares edges with 6 Sn. That count leaves out Co and In.", "The formation energy is relative to ferromagnetic fcc Co (lower in r²SCAN than its usual form), tetragonal In, grey Sn and orthorhombic S₈.", "Another structure of this formula, one from the Materials Project in space group R-3m too but with its atoms arranged differently, lies 28 meV per atom below the crystal. That structure has a formation energy of −0.329 eV per atom and 15.4 Å³ per atom, and is listed with 7 atoms in its primitive cell. On its own mesh of k-points, that structure's gap is 0.3 eV in r²SCAN (a full calculation, which looks between those k-points, may find it up to 1 eV narrower, or closed).", "No lower state came from starting with parallel or opposed spins.", "It has no gap, as the valence and conduction bands overlap, by at least 0.50 eV.", "With spin–orbit coupling it has no gap, as the valence and conduction bands overlap by at least 0.41 eV. Without it there is none, as they overlap by at least 0.50 eV. The two overlaps come from different k-points, so a change in them needn't all be the coupling's."]}, "run_times": {"relaxation_and_ground_state": ["The learned potential PET-OMat, first guess at the structure, which DFT may not use (7 atoms): 14 s on 4 vCPUs (Intel Xeon).", "r²SCAN single point, 9 runs: from 7 s (7 atoms, 7×7×7 k-mesh, light settings) to 20 s (7 atoms, 7×7×7 k-mesh, spin-polarised, light settings) on 4 vCPUs (AMD EPYC), summing to 1.7 min.", "r²SCAN single point, 3 runs (14 atoms, spin-polarised, light settings): from 16 s to 20 s (both of those: 216 k-points) on 16 vCPUs (AMD EPYC), summing to 55 s.", "r²SCAN relaxation, 2 runs (7 atoms): 9 s (6×6×6 k-mesh, 5 steps) and 11 s (7×7×7 k-mesh, 3 steps) on 4 vCPUs (AMD EPYC).", "r²SCAN single point with band energies, 2 runs (7 atoms, 432 k-points): 11 s (bands at 32 k-points) and 15 s (bands at 189 k-points) on 4 vCPUs (AMD EPYC).", "r²SCAN single point with band energies (7 atoms, 432 k-points, bands at 686 k-points): 12 s on 16 vCPUs (AMD EPYC).", "r²SCAN single point with density of states (7 atoms, 6×6×6 k-mesh, 12×12×12 k-mesh for the density of states): 14 s on 4 vCPUs (AMD EPYC).", "r²SCAN+SOC single point with density of states (7 atoms, 6×6×6 k-mesh, 12×12×12 k-mesh for the density of states): 16 s on 16 vCPUs (AMD EPYC).", "r²SCAN+SOC single point with band energies (7 atoms, 6×6×6 k-mesh, bands at 10 k-points): 16 s on 4 vCPUs (AMD EPYC).", "Together these used 35 vCPU-minutes."]}}